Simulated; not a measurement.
{"formula": "Sr3SbP", "space_group": "P2_1/c", "property": "spin–orbit splittings at the band edges", "method": {"name": "r²SCAN with spin–orbit coupling", "program": "dft", "known_error": "In our tests on 11 semiconductors with no atom heavier than tellurium, r²SCAN's split-off energies were typically 5% under the measured ones (in Carrier and Wei, arXiv:cond-mat/0403409), while its gaps are usually too narrow, and its spin splittings have had only one test against measurement (Sakano et al., arXiv:1205.3005)."}, "notes": ["The bands, and so the gap, were made self-consistent with spin–orbit coupling, with no atom moved.", "The crystal has an inversion, which with time reversal keeps every level twofold, so no band's spins are split.", "Coordinates of k are in the reciprocal axes of the conventional cell.", "The remaining notes are on the crystal's structure and ground state.", "Without spin–orbit coupling, a narrow gap in r²SCAN+rVV10 of a compound of Sb, Te, Hg or Tl can be too wide as well as too narrow."], "caution": "The crystal's structure or ground state is in some doubt; see the notes after the results.", "structure": {"cell": {"a": 9.192, "b": 8.461, "c": 8.864, "beta": 99.17}, "sites": [["Sr", "4e", 0.0508, -0.0024, 0.2191], ["Sr", "4e", 0.262, 0.6136, 0.081], ["Sr", "4e", 0.3689, 0.2051, 0.9814], ["Sb", "4e", 0.4115, 0.5655, 0.7637], ["P", "4e", 0.0586, 0.218, 0.5105]], "relaxed_in": "r²SCAN+rVV10", "starting_structure": "a calculated one from the Alexandria database"}, "values": {"r²SCAN_gap_without_the_coupling_eV": 1.11, "r²SCAN_gap_with_the_coupling_eV": 1.1, "valence_top_at": "near k = (0.08, 0, −0.17)", "conduction_bottom_at": "Γ", "valence_spin_splitting_meV": 0, "valence_spin_splitting_coefficient_α_eV_Å": 0, "conduction_spin_splitting_meV": 0, "conduction_spin_splitting_coefficient_α_eV_Å": 0}, "ground_state": {"method": "r²SCAN+rVV10", "program": "dft", "energy_above_hull_meV_per_atom": 43, "magnetic_order": "none"}, "notes_on_the_results": {"notes": ["Without the coupling, neither edge is a threefold level that lies clear of the other bands, so no split-off energy is given.", "The remaining notes are on the crystal's structure and ground state.", "The crystal lies 43 meV per atom above another structure of this formula, one built by analogy with a form of Ca₃SbP, in space group Pnma."]}, "run_times": {"this_property": ["r²SCAN single point (20 atoms, 3×3×3 k-mesh): 21 s on 4 vCPUs (AMD EPYC).", "r²SCAN single point (20 atoms, 60 k-points): 13 s on 16 vCPUs (AMD EPYC).", "r²SCAN single point with band energies, 4 runs (20 atoms, 3×3×3 k-mesh): from 10 s (bands at 12 k-points) to 20 s (bands at 68 k-points) on 16 vCPUs (AMD EPYC), summing to 51 s.", "r²SCAN+SOC single point with band energies (20 atoms, 3×3×3 k-mesh, with a search for the band edges over many further k-points): 29 s on 16 vCPUs (AMD EPYC).", "Together these used 26 vCPU-minutes."]}}